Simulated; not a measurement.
{"formula": "Sn3Se3S", "space_group": "Cmcm", "property": "orbital make-up of the electronic states", "method": {"name": "r²SCAN+rVV10, with Löwdin's projections of the states", "program": "our DFT code", "known_error": "In our tests on 61 crystals, our DFT code and VASP agreed within 0.05 eV on a centre and 1 point on a share nine times in ten, but another choice of orbitals often changes a share by 10 to 60% of itself, and typically moves a centre by 0.1 eV, or by 0.3 for an early metal's d and 0.7 for a metal's p."}, "notes": ["Our DFT code projects the states on free atoms' orbitals, made orthogonal by Löwdin's method, and our own script averages over energy, so counts and shares are approximate.", "A shell's centre is the mean energy of the middle 80% of its filled states, over all its element's atoms, and its marks are the means around their 10% and 90% points. Its count includes its share of the bonds, so a formally empty shell has one too.", "Energies are from the Fermi level, and states are counted down to −17 eV. A shell may have gaps between its marks, so its centre is a mean and needn't be a level. Weight in a distant band can pull a mark far out, and the centre too.", "Densities of states are of both spins, and are converged to about 5%, except beside narrow peaks and in dips. Those at the Fermi level are averaged over about 0.1 eV, so beside a steep edge they take in its tail.", "The rest of the states lies in shells that aren't named, such as most elements' outer s, or in no orbital, as between the atoms.", "These states are calculated without spin–orbit coupling, which would split Se 4p and Sn 5p."], "values": {"filled_shells": {"Sn 5s": {"electrons_per_atom": 1.7, "centre_eV": -6.38, "lower_mark_eV": -10.7, "upper_mark_eV": -0.7}, "Sn 5p": {"electrons_per_atom": 1.9, "centre_eV": null, "lower_mark_eV": null, "upper_mark_eV": -1.6}, "Se 4p": {"electrons_per_atom": 4.4, "centre_eV": -3.25, "lower_mark_eV": -6.7, "upper_mark_eV": -1.1}, "S 3p": {"electrons_per_atom": 4.6, "centre_eV": -2.75, "lower_mark_eV": -6.3, "upper_mark_eV": -1.1}}, "states_at_the_fermi_level_per_eV_per_atom": 0.43, "mean_states_per_eV_per_atom_in_ranges_from_the_fermi_level": {"−1.5 to 0 eV": 0.4, "−0.3 to 0 eV": 0.44, "0 to 0.3 eV": 0.44, "0 to 1.5 eV": 0.2}, "shares_at_the_fermi_level_percent": {"Se 4p": 41, "Sn 5s": 27, "Sn 5p": 15, "S 3p": 12, "the rest": 5}, "states_at_the_fermi_level_per_eV_per_atom_of_its_element": {"Sn 5s": 0.27, "Sn 5p": 0.15, "Se 4p": 0.41, "S 3p": 0.36}}, "structure": {"cell": {"a": 11.18, "b": 11.543, "c": 5.752}, "sites": [["Sn", "4c", 0, 0.1285, 0.25], ["Sn", "8g", 0.2335, 0.3762, 0.25], ["Se", "4c", 0, 0.8746, 0.25], ["Se", "8g", 0.245, 0.6264, 0.25], ["S", "4c", 0, 0.3511, 0.25]], "relaxed_in": "r²SCAN+rVV10", "starting_structure": "a calculated one from the Alexandria database"}, "ground_state": {"method": "r²SCAN+rVV10", "program": "our DFT code", "energy_above_hull_meV_per_atom": 109, "magnetic_order": "none"}, "notes_on_the_results": {"notes": ["Part of Sn 5p lies far down, among the s bands, which pull its lower mark down to −13.5 eV, and can pull its centre too, which comes out at −5.16 eV, so neither is given as a value.", "Within 1.5 eV of the Fermi level the density of states, per eV and atom and averaged over about 0.1 eV, is highest (0.98) at the lower end of that range. Within 1.5 eV of the Fermi level it is lowest (0.014) at +1.10 eV.", "The remaining notes are on the crystal's structure and ground state.", "Another structure of this formula, one from Alexandria in space group P2_1/m, lies 75 meV per atom below the crystal."]}, "run_times": {"this_property": ["Our DFT code, r²SCAN+rVV10 single point with density of states (14 atoms, 150 k-points, 768-point k-mesh for the density of states): 60 s on 16 vCPUs (Intel Xeon)."]}}